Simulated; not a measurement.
{"material": "amorphous HfO₂ on Si", "family": "amorphous oxides melted in DFT on cubic channels", "design": {"channel": "Si", "host": "Hf", "guest": null, "share": 0.5, "nitrogen": 0}, "what": "one periodic stack of amorphous HfO₂ and Si(001), with two interfaces", "formula": "Hf37O90Si88", "method": "A stack is periodic, with two abrupt interfaces on Si(001), and has no native oxide, interlayer, hydrogen or fixed charge. The insulator has just enough extra anions to take the electrons of the faces' cut bonds. The insulator was first melted and quenched between the faces by the learned potential PET-MAD. It was melted again by Langevin dynamics in r²SCAN (420 eV, Γ point, steps of 3 fs, every mass set to 25 u), for 3.6 ps at 4500 K, and cooled over 8.1 ps. The channel was held as the potential had left it, and its outer three planes were freed below 1100 K. Then r²SCAN relaxed it for up to about eight steps at one k-point, with the channel's inner planes held, and lined up the two sides by the potentials at their atoms. The insulator's edges are medians over 6 cells of the glass alone, which PET-MAD quenched and r²SCAN relaxed. They are from PBE0 with 1/ε∞ of exact exchange, in one snapshot of PET-MAD's zero-point and 300 K vibrations. The channel's edges are HSE06's at r²SCAN's lattice, with the valence edge raised as spin–orbit coupling raises r²SCAN's. The code is our DFT code, but for the channel's lattice and spin–orbit shift and the glass's ε∞, which are VASP's.", "check_against_measurements": {"summary": "This method failed its check, on eight pairs whose measured values were already known, all by internal photoemission in one group. The insulator's conduction edge over the channel's valence edge was 0.46 eV off about its mean miss (root mean square), where 0.35 was asked. The same stacks gave about 0.6 without the DFT melt, and one value for every pair would give 0.22. The edge lay 0.4 eV too low on silicon, on average, with ZrO₂'s 0.9 eV too low, and 0.4 eV too high on Ge and GaAs. Barriers for holes weren't scored. The channel's gap, which the barrier for electrons subtracts, is unchecked, as are the density, the permittivity and the bonds.", "properties": {}}, "caveats": ["The channel's faces keep much of the shape that the potential gave them. In trials, about three quarters of silicon's bonds to the insulator outlasted the DFT melt, and a third of Ge's and GaAs's. A silica-rich glass may melt only in part, as half or more of a silica layer's bonds outlasted it too.", "A stack has a gap if r²SCAN gives it over 0.3 eV at its one k-point. The others are averaged in, and the mean is unsound if they are the majority.", "By our own rule, a cell is partly crystallised if its cations' strongest Bragg peak is over half a perfect crystal's. Glassy ones have 0.15 to 0.4 of it, and some lie between.", "The hybrid's gaps of these glasses can miss those of real films by about 2 eV either way. Silica's is 9.9 eV against a measured 8.9 (Afanas'ev and Stesmans, 2000)."], "against_photoemission": "In this design's mean, the insulator's conduction edge over the channel's valence edge is 0.22 eV below the median of 3 series of measurements (whose values span 0.1 eV), and the barrier for holes is 0.84 eV above the median of 6 series of measurements (whose values span 0.6 eV). Without the DFT melt, the insulator's conduction edge over the channel's valence edge is 0.30 eV below the median of 3 series of measurements (whose values span 0.1 eV), and the barrier for holes is 0.92 eV above the median of 6 series of measurements (whose values span 0.6 eV).", "this_stack": {"electron_barrier_ev": 1.377, "hole_barrier_ev": 3.741, "r2scan_gap_at_one_k_point_ev": 1.138}, "mean_of_all_stacks": {"electron_barrier_ev": 1.695, "hole_barrier_ev": 3.421, "percent_with_a_gap": 100.0}, "partly_crystallised": false, "strongest_bragg_peak_of_the_cations": 0.234, "mean_atom_of_the_channel_faces": {"bonds_to_insulator_anions": 2.062, "bonds_to_insulator_cations": 0.0, "bonds_along_the_face": 0.0, "share_with_under_four_bonds": 0.0}, "largest_force_left_ev_angstrom": 0.178, "without_the_dft_melt": {"electron_barrier_ev": 1.367, "hole_barrier_ev": 3.747}, "share_of_face_bonds_that_outlasted_the_dft_melt": 0.85, "share_of_insulator_bonds_that_outlasted_it": 0.13, "oxygen_oxygen_bonds": 0, "structure_from_learned_potential": {"lattice_angstrom": [[10.88, 0.0, 0.0], [0.0, 10.88, 0.0], [0.0, 0.0, 30.025]], "sites_fractional": [["Si", 0.9622, 0.9522, 0.4586], ["Si", 0.245, 0.2628, 0.468], ["Si", 0.0254, 0.5354, 0.4532], ["Si", 0.2242, 0.7565, 0.4606], ["Si", 0.5144, 0.0356, 0.4459], ["Si", 0.7312, 0.2316, 0.4483], ["Si", 0.5603, 0.5326, 0.4512], ["Si", 0.7528, 0.7568, 0.4417], ["Si", 0.1233, 0.3742, 0.4136], ["Si", 0.3676, 0.15, 0.4097], ["Si", 0.1199, 0.8791, 0.4084], ["Si", 0.3826, 0.6359, 0.4176], ["Si", 0.6376, 0.3817, 0.403], ["Si", 0.8784, 0.1147, 0.4113], ["Si", 0.6201, 0.8855, 0.4032], ["Si", 0.8846, 0.6286, 0.4032], ["Si", 0.0004, 0.2491, 0.3657], ["Si", 0.2503, 0.0083, 0.3651], ["Si", 0.0065, 0.7557, 0.36], ["Si", 0.2561, 0.5013, 0.368], ["Si", 0.5008, 0.2572, 0.3618], ["Si", 0.7545, 0.0035, 0.3611], ["Si", 0.4954, 0.75, 0.3634], ["Si", 0.759, 0.505, 0.3594], ["Si", 0.125, 0.125, 0.3171], ["Si", 0.375, 0.375, 0.3171], ["Si", 0.125, 0.625, 0.3171], ["Si", 0.375, 0.875, 0.3171], ["Si", 0.625, 0.125, 0.3171], ["Si", 0.875, 0.375, 0.3171], ["Si", 0.625, 0.625, 0.3171], ["Si", 0.875, 0.875, 0.3171], ["Si", 0.0, 0.0, 0.2718], ["Si", 0.25, 0.25, 0.2718], ["Si", 0.0, 0.5, 0.2718], ["Si", 0.25, 0.75, 0.2718], ["Si", 0.5, 0.0, 0.2718], ["Si", 0.75, 0.25, 0.2718], ["Si", 0.5, 0.5, 0.2718], ["Si", 0.75, 0.75, 0.2718], ["Si", 0.125, 0.375, 0.2265], ["Si", 0.375, 0.125, 0.2265], ["Si", 0.125, 0.875, 0.2265], ["Si", 0.375, 0.625, 0.2265], ["Si", 0.625, 0.375, 0.2265], ["Si", 0.875, 0.125, 0.2265], ["Si", 0.625, 0.875, 0.2265], ["Si", 0.875, 0.625, 0.2265], ["Si", 0.0, 0.25, 0.1812], ["Si", 0.25, 0.0, 0.1812], ["Si", 0.0, 0.75, 0.1812], ["Si", 0.25, 0.5, 0.1812], ["Si", 0.5, 0.25, 0.1812], ["Si", 0.75, 0.0, 0.1812], ["Si", 0.5, 0.75, 0.1812], ["Si", 0.75, 0.5, 0.1812], ["Si", 0.125, 0.125, 0.1359], ["Si", 0.375, 0.375, 0.1359], ["Si", 0.125, 0.625, 0.1359], ["Si", 0.375, 0.875, 0.1359], ["Si", 0.625, 0.125, 0.1359], ["Si", 0.875, 0.375, 0.1359], ["Si", 0.625, 0.625, 0.1359], ["Si", 0.875, 0.875, 0.1359], ["Si", 0.0026, 0.9949, 0.0898], ["Si", 0.2501, 0.2527, 0.0901], ["Si", 0.9969, 0.4989, 0.0883], ["Si", 0.2507, 0.7499, 0.0894], ["Si", 0.5022, 0.9967, 0.089], ["Si", 0.7504, 0.2486, 0.0892], ["Si", 0.5015, 0.4941, 0.0903], ["Si", 0.7521, 0.7469, 0.0879], ["Si", 0.121, 0.3714, 0.0429], ["Si", 0.3758, 0.1254, 0.0462], ["Si", 0.1243, 0.8689, 0.0419], ["Si", 0.3749, 0.6183, 0.046], ["Si", 0.6225, 0.3684, 0.0431], ["Si", 0.8736, 0.1172, 0.045], ["Si", 0.6236, 0.8691, 0.0413], ["Si", 0.8729, 0.6182, 0.0391], ["Si", 0.0148, 0.2206, 0.9998], ["Si", 0.2303, 0.0244, 0.0017], ["Si", 0.0023, 0.7422, 0.9932], ["Si", 0.2275, 0.5204, 0.0004], ["Si", 0.5024, 0.2368, 0.9967], ["Si", 0.7788, 0.9685, 0.9986], ["Si", 0.5125, 0.72, 0.9985], ["Si", 0.7184, 0.5122, 0.9949], ["O", 0.9609, 0.4953, 0.4995], ["O", 0.9935, 0.7624, 0.6203], ["O", 0.4491, 0.5657, 0.5665], ["O", 0.2017, 0.0611, 0.6799], ["O", 0.7977, 0.3657, 0.6843], ["Hf", 0.9588, 0.5289, 0.5633], ["O", 0.3301, 0.2977, 0.8266], ["O", 0.3513, 0.3418, 0.6837], ["O", 0.8186, 0.6569, 0.558], ["O", 0.8036, 0.7216, 0.8033], ["O", 0.4641, 0.9087, 0.7146], ["Hf", 0.0252, 0.3122, 0.8953], ["O", 0.1713, 0.8935, 0.6092], ["O", 0.424, 0.1244, 0.6624], ["Hf", 0.0612, 0.2479, 0.7825], ["O", 0.9374, 0.5985, 0.7506], ["Hf", 0.4383, 0.2801, 0.6279], ["Hf", 0.8671, 0.8018, 0.7466], ["Hf", 0.4648, 0.6235, 0.6336], ["O", 0.7946, 0.4701, 0.8405], ["Hf", 0.3006, 0.4533, 0.5606], ["O", 0.3651, 0.7718, 0.6188], ["O", 0.2106, 0.3435, 0.7487], ["O", 0.55, 0.0194, 0.8118], ["O", 0.9555, 0.2615, 0.9524], ["O", 0.2609, 0.4895, 0.948], ["O", 0.2534, 0.3074, 0.6007], ["O", 0.549, 0.9396, 0.6229], ["Hf", 0.8076, 0.1238, 0.818], ["Hf", 0.7087, 0.4347, 0.6321], ["O", 0.2939, 0.5408, 0.6324], ["O", 0.6317, 0.083, 0.556], ["O", 0.2383, 0.7675, 0.8897], ["Hf", 0.2488, 0.4554, 0.8092], ["O", 0.0061, 0.9326, 0.8722], ["O", 0.3502, 0.011, 0.578], ["Hf", 0.369, 0.8824, 0.9112], ["O", 0.5214, 0.7579, 0.7953], ["O", 0.0631, 0.6775, 0.8452], ["Hf", 0.1755, 0.7065, 0.6292], ["O", 0.4576, 0.3148, 0.5613], ["O", 0.565, 0.465, 0.4996], ["O", 0.4351, 0.1478, 0.7573], ["Hf", 0.6313, 0.2765, 0.5422], ["O", 0.1378, 0.5773, 0.572], ["O", 0.4399, 0.7657, 0.9549], ["O", 0.9619, 0.2136, 0.8406], ["O", 0.4199, 0.32, 0.964], ["O", 0.2703, 0.5169, 0.8692], ["O", 0.7502, 0.7614, 0.8844], ["Hf", 0.6593, 0.8374, 0.8316], ["Hf", 0.1845, 0.9996, 0.5394], ["Hf", 0.8369, 0.1987, 0.7137], ["Hf", 0.6848, 0.0539, 0.6236], ["O", 0.1094, 0.6071, 0.6831], ["Hf", 0.3476, 0.9466, 0.6468], ["O", 0.0001, 0.7393, 0.9359], ["O", 0.2965, 0.9874, 0.9554], ["O", 0.7167, 0.4323, 0.5656], ["Hf", 0.9583, 0.4876, 0.6964], ["O", 0.8242, 0.932, 0.6147], ["O", 0.5309, 0.4376, 0.6449], ["Hf", 0.8125, 0.7348, 0.6251], ["O", 0.7888, 0.7461, 0.6899], ["O", 0.5185, 0.4322, 0.8805], ["O", 0.7345, 0.9257, 0.7686], ["Hf", 0.635, 0.6068, 0.5425], ["O", 0.5819, 0.7789, 0.5454], ["O", 0.4615, 0.1711, 0.8848], ["O", 0.9526, 0.3366, 0.7407], ["O", 0.0226, 0.9775, 0.5063], ["Hf", 0.6898, 0.4028, 0.8871], ["Hf", 0.5074, 0.9409, 0.5522], ["Hf", 0.394, 0.7555, 0.7491], ["O", 0.2407, 0.825, 0.6899], ["O", 0.65, 0.6258, 0.6177], ["Hf", 0.6208, 0.0818, 0.9045], ["O", 0.6647, 0.6495, 0.4698], ["O", 0.9428, 0.1456, 0.6576], ["O", 0.6966, 0.0835, 0.6895], ["O", 0.1211, 0.1197, 0.9874], ["O", 0.6471, 0.2469, 0.6148], ["Hf", 0.3578, 0.3606, 0.9037], ["O", 0.0957, 0.3788, 0.6717], ["O", 0.8755, 0.5458, 0.6358], ["O", 0.5871, 0.1471, 0.9655], ["O", 0.2397, 0.8393, 0.5056], ["O", 0.1931, 0.2712, 0.8993], ["O", 0.7619, 0.9884, 0.8589], ["O", 0.8837, 0.8619, 0.9848], ["O", 0.2152, 0.1448, 0.4995], ["Hf", 0.137, 0.8525, 0.8385], ["O", 0.7602, 0.0002, 0.9443], ["Hf", 0.5838, 0.0315, 0.7452], ["O", 0.2766, 0.3824, 0.4999], ["Hf", 0.1437, 0.9353, 0.734], ["O", 0.2564, 0.847, 0.7794], ["O", 0.8491, 0.8513, 0.4672], ["Hf", 0.8723, 0.868, 0.9109], ["O", 0.0235, 0.863, 0.78], ["O", 0.4614, 0.9725, 0.4902], ["O", 0.9712, 0.3561, 0.5837], ["O", 0.2849, 0.5819, 0.7626], ["O", 0.9342, 0.1138, 0.7639], ["Hf", 0.2581, 0.4967, 0.7004], ["Hf", 0.9254, 0.5781, 0.8185], ["O", 0.7673, 0.2815, 0.497], ["Hf", 0.1412, 0.6122, 0.9111], ["O", 0.7076, 0.1844, 0.7662], ["Hf", 0.0744, 0.2572, 0.6206], ["O", 0.7479, 0.449, 0.9468], ["O", 0.61, 0.1457, 0.4628], ["O", 0.1863, 0.106, 0.7669], ["O", 0.9865, 0.9106, 0.698], ["O", 0.0094, 0.4907, 0.898], ["O", 0.4193, 0.6251, 0.6987], ["O", 0.6176, 0.6203, 0.9834], ["O", 0.717, 0.2218, 0.8704], ["O", 0.0684, 0.4217, 0.8145], ["Hf", 0.3891, 0.1155, 0.8278], ["O", 0.1268, 0.6295, 0.9844], ["Hf", 0.3001, 0.1903, 0.7175], ["Hf", 0.0067, 0.9646, 0.6338], ["O", 0.5405, 0.9179, 0.8883], ["O", 0.1292, 0.6393, 0.467], ["O", 0.2858, 0.9818, 0.8538], ["O", 0.0787, 0.093, 0.5875]]}, "structure_after_r2scan_melt": {"lattice_angstrom": [[10.88, 0.0, 0.0], [0.0, 10.88, 0.0], [0.0, 0.0, 30.025]], "sites_fractional": [["Si", 0.953, 0.9549, 0.4605], ["Si", 0.2575, 0.2643, 0.4593], ["Si", 0.0242, 0.5176, 0.4494], ["Si", 0.2251, 0.7291, 0.4559], ["Si", 0.5252, 0.0174, 0.4569], ["Si", 0.7267, 0.2354, 0.4556], ["Si", 0.5414, 0.5412, 0.4525], ["Si", 0.752, 0.7454, 0.4425], ["Si", 0.1407, 0.3809, 0.4069], ["Si", 0.3669, 0.1197, 0.4157], ["Si", 0.1189, 0.8744, 0.4127], ["Si", 0.3787, 0.631, 0.4109], ["Si", 0.6231, 0.3765, 0.4096], ["Si", 0.8785, 0.1236, 0.4143], ["Si", 0.6214, 0.8807, 0.4063], ["Si", 0.8772, 0.6148, 0.4026], ["Si", 0.0044, 0.2496, 0.3663], ["Si", 0.245, 0.9984, 0.3663], ["Si", 0.002, 0.7512, 0.3626], ["Si", 0.2589, 0.5064, 0.3611], ["Si", 0.4952, 0.2468, 0.366], ["Si", 0.7541, 0.0045, 0.3627], ["Si", 0.497, 0.7522, 0.3631], ["Si", 0.749, 0.492, 0.3606], ["Si", 0.125, 0.125, 0.3171], ["Si", 0.375, 0.375, 0.3171], ["Si", 0.125, 0.625, 0.3171], ["Si", 0.375, 0.875, 0.3171], ["Si", 0.625, 0.125, 0.3171], ["Si", 0.875, 0.375, 0.3171], ["Si", 0.625, 0.625, 0.3171], ["Si", 0.875, 0.875, 0.3171], ["Si", 0.0, 0.0, 0.2718], ["Si", 0.25, 0.25, 0.2718], ["Si", 0.0, 0.5, 0.2718], ["Si", 0.25, 0.75, 0.2718], ["Si", 0.5, 0.0, 0.2718], ["Si", 0.75, 0.25, 0.2718], ["Si", 0.5, 0.5, 0.2718], ["Si", 0.75, 0.75, 0.2718], ["Si", 0.125, 0.375, 0.2265], ["Si", 0.375, 0.125, 0.2265], ["Si", 0.125, 0.875, 0.2265], ["Si", 0.375, 0.625, 0.2265], ["Si", 0.625, 0.375, 0.2265], ["Si", 0.875, 0.125, 0.2265], ["Si", 0.625, 0.875, 0.2265], ["Si", 0.875, 0.625, 0.2265], ["Si", 0.0, 0.25, 0.1812], ["Si", 0.25, 0.0, 0.1812], ["Si", 0.0, 0.75, 0.1812], ["Si", 0.25, 0.5, 0.1812], ["Si", 0.5, 0.25, 0.1812], ["Si", 0.75, 0.0, 0.1812], ["Si", 0.5, 0.75, 0.1812], ["Si", 0.75, 0.5, 0.1812], ["Si", 0.125, 0.125, 0.1359], ["Si", 0.375, 0.375, 0.1359], ["Si", 0.125, 0.625, 0.1359], ["Si", 0.375, 0.875, 0.1359], ["Si", 0.625, 0.125, 0.1359], ["Si", 0.875, 0.375, 0.1359], ["Si", 0.625, 0.625, 0.1359], ["Si", 0.875, 0.875, 0.1359], ["Si", 0.0025, 0.9955, 0.0903], ["Si", 0.2517, 0.2527, 0.0913], ["Si", 0.9967, 0.5052, 0.0872], ["Si", 0.2502, 0.7522, 0.0909], ["Si", 0.5054, 0.9971, 0.0884], ["Si", 0.754, 0.2496, 0.0904], ["Si", 0.5029, 0.4927, 0.0902], ["Si", 0.7538, 0.7493, 0.0864], ["Si", 0.1287, 0.3785, 0.0452], ["Si", 0.3763, 0.125, 0.0462], ["Si", 0.1201, 0.8675, 0.0422], ["Si", 0.3733, 0.6184, 0.0476], ["Si", 0.6302, 0.3689, 0.0426], ["Si", 0.8757, 0.1213, 0.0462], ["Si", 0.6268, 0.8741, 0.0405], ["Si", 0.8764, 0.6225, 0.0351], ["Si", 0.023, 0.2316, 0.0062], ["Si", 0.2265, 0.0222, 0.0043], ["Si", 0.0065, 0.7458, 0.9887], ["Si", 0.2276, 0.5361, 0.9983], ["Si", 0.507, 0.2413, 0.9977], ["Si", 0.7836, 0.9734, 0.9988], ["Si", 0.5137, 0.7179, 0.0026], ["Si", 0.7245, 0.5094, 0.9929], ["O", 0.9885, 0.4389, 0.4932], ["O", 0.9208, 0.6847, 0.7391], ["O", 0.2957, 0.2806, 0.5822], ["O", 0.2356, 0.8821, 0.6684], ["O", 0.7381, 0.8915, 0.6952], ["Hf", 0.8801, 0.4826, 0.6072], ["O", 0.1633, 0.4727, 0.7555], ["O", 0.731, 0.9931, 0.7652], ["O", 0.6603, 0.6385, 0.4682], ["O", 0.3556, 0.1658, 0.7619], ["O", 0.9821, 0.8846, 0.8544], ["Hf", 0.8658, 0.8793, 0.909], ["O", 0.9679, 0.8647, 0.6756], ["O", 0.4375, 0.1098, 0.8739], ["Hf", 0.2793, 0.0127, 0.7178], ["O", 0.1373, 0.2731, 0.8235], ["Hf", 0.4846, 0.2888, 0.7276], ["Hf", 0.8067, 0.7509, 0.6597], ["Hf", 0.4003, 0.8226, 0.6399], ["O", 0.4951, 0.1851, 0.6731], ["Hf", 0.0879, 0.3698, 0.5403], ["O", 0.4545, 0.9165, 0.6989], ["O", 0.2817, 0.7991, 0.8747], ["O", 0.2463, 0.8966, 0.7665], ["O", 0.9822, 0.2994, 0.9602], ["O", 0.2785, 0.5245, 0.946], ["O", 0.4278, 0.6653, 0.6782], ["O", 0.8732, 0.1509, 0.6917], ["Hf", 0.0408, 0.0492, 0.8284], ["Hf", 0.619, 0.6321, 0.5471], ["O", 0.5298, 0.7623, 0.5922], ["O", 0.7941, 0.8408, 0.6037], ["O", 0.0137, 0.7562, 0.9302], ["Hf", 0.4686, 0.5248, 0.8235], ["O", 0.997, 0.1157, 0.8861], ["O", 0.2615, 0.712, 0.608], ["Hf", 0.3418, 0.9615, 0.8984], ["O", 0.4463, 0.9858, 0.605], ["O", 0.6712, 0.2367, 0.8683], ["Hf", 0.1747, 0.6615, 0.554], ["O", 0.5446, 0.2528, 0.5754], ["O", 0.506, 0.5218, 0.5063], ["O", 0.9084, 0.1446, 0.7943], ["Hf", 0.408, 0.3843, 0.5458], ["O", 0.2514, 0.1406, 0.6602], ["O", 0.4441, 0.7405, 0.9545], ["O", 0.6616, 0.2382, 0.7536], ["O", 0.4337, 0.3427, 0.9673], ["O", 0.6092, 0.4038, 0.6958], ["O", 0.521, 0.9086, 0.9023], ["Hf", 0.3543, 0.8038, 0.8088], ["Hf", 0.9331, 0.9489, 0.5758], ["Hf", 0.5338, 0.5261, 0.654], ["Hf", 0.1025, 0.7602, 0.6507], ["O", 0.3816, 0.4189, 0.682], ["Hf", 0.613, 0.0752, 0.9037], ["O", 0.7382, 0.7579, 0.9072], ["O", 0.275, 0.975, 0.956], ["O", 0.501, 0.5075, 0.5901], ["Hf", 0.8925, 0.9874, 0.723], ["O", 0.0081, 0.0754, 0.6144], ["O", 0.9338, 0.318, 0.575], ["Hf", 0.008, 0.5193, 0.7156], ["O", 0.9006, 0.3631, 0.8637], ["O", 0.3075, 0.5389, 0.8613], ["O", 0.5473, 0.5115, 0.8925], ["Hf", 0.7318, 0.2434, 0.5689], ["O", 0.6285, 0.1247, 0.4609], ["O", 0.6669, 0.4855, 0.8181], ["O", 0.0061, 0.3612, 0.6751], ["O", 0.9784, 0.986, 0.5134], ["Hf", 0.0462, 0.288, 0.8994], ["Hf", 0.6024, 0.9246, 0.5625], ["Hf", 0.0874, 0.4601, 0.8185], ["O", 0.8256, 0.6949, 0.8211], ["O", 0.7459, 0.0619, 0.5692], ["Hf", 0.7667, 0.5849, 0.7731], ["O", 0.0495, 0.7986, 0.5843], ["O", 0.7636, 0.5354, 0.5614], ["O", 0.6466, 0.6987, 0.7443], ["O", 0.1224, 0.1264, 0.991], ["O", 0.6981, 0.6078, 0.6445], ["Hf", 0.5632, 0.7122, 0.904], ["O", 0.16, 0.6264, 0.6928], ["O", 0.9483, 0.6172, 0.6531], ["O", 0.571, 0.1476, 0.9628], ["O", 0.2598, 0.7627, 0.5078], ["O", 0.4321, 0.4359, 0.7648], ["O", 0.7462, 0.0077, 0.86], ["O", 0.8881, 0.8696, 0.9823], ["O", 0.1572, 0.2432, 0.4994], ["Hf", 0.7277, 0.4072, 0.8789], ["O", 0.7552, 0.0104, 0.9457], ["Hf", 0.7411, 0.1343, 0.8091], ["O", 0.381, 0.3212, 0.4839], ["Hf", 0.9803, 0.7567, 0.8013], ["O", 0.0871, 0.4814, 0.8884], ["O", 0.8523, 0.8431, 0.4647], ["Hf", 0.3728, 0.3975, 0.9092], ["O", 0.3657, 0.65, 0.7755], ["O", 0.6788, 0.7964, 0.5279], ["O", 0.0382, 0.5345, 0.576], ["O", 0.942, 0.4881, 0.7845], ["O", 0.2387, 0.2728, 0.9003], ["Hf", 0.3141, 0.5473, 0.7227], ["Hf", 0.7691, 0.3096, 0.6973], ["O", 0.7501, 0.2867, 0.5064], ["Hf", 0.3123, 0.2023, 0.8309], ["O", 0.2249, 0.0377, 0.8464], ["Hf", 0.5959, 0.8734, 0.7418], ["O", 0.7514, 0.4512, 0.9434], ["O", 0.508, 0.9791, 0.5088], ["O", 0.4911, 0.9122, 0.7943], ["O", 0.0919, 0.0685, 0.7155], ["O", 0.8209, 0.4688, 0.7181], ["O", 0.9906, 0.9243, 0.7743], ["O", 0.6265, 0.6254, 0.9832], ["O", 0.5015, 0.7045, 0.8419], ["O", 0.7573, 0.335, 0.6303], ["Hf", 0.1725, 0.6405, 0.9014], ["O", 0.1265, 0.6385, 0.9805], ["Hf", 0.0614, 0.1797, 0.6637], ["Hf", 0.4006, 0.1635, 0.6185], ["O", 0.1093, 0.6546, 0.8309], ["O", 0.1122, 0.6297, 0.4711], ["O", 0.427, 0.3417, 0.8453], ["O", 0.2471, 0.4914, 0.5402]]}, "structure_after_r2scan": {"lattice_angstrom": [[10.88, 0.0, 0.0], [0.0, 10.88, 0.0], [0.0, 0.0, 30.025]], "sites_fractional": [["Si", 0.9468, 0.9518, 0.461], ["Si", 0.2678, 0.261, 0.4574], ["Si", 0.0293, 0.5086, 0.4537], ["Si", 0.2234, 0.7296, 0.4566], ["Si", 0.5192, 0.0158, 0.453], ["Si", 0.7249, 0.228, 0.4585], ["Si", 0.5503, 0.5431, 0.456], ["Si", 0.7541, 0.7462, 0.437], ["Si", 0.1427, 0.3775, 0.4079], ["Si", 0.3694, 0.1192, 0.4109], ["Si", 0.1143, 0.8739, 0.4138], ["Si", 0.38, 0.6286, 0.4139], ["Si", 0.6263, 0.377, 0.4124], ["Si", 0.8746, 0.1212, 0.4152], ["Si", 0.6213, 0.881, 0.4033], ["Si", 0.8871, 0.6103, 0.4044], ["Si", 0.0032, 0.249, 0.3663], ["Si", 0.2441, 0.9963, 0.365], ["Si", 0.0036, 0.7489, 0.3623], ["Si", 0.2592, 0.5056, 0.3628], ["Si", 0.4973, 0.2503, 0.3653], ["Si", 0.7537, 0.0067, 0.3623], ["Si", 0.4952, 0.7502, 0.3624], ["Si", 0.7496, 0.4932, 0.3623], ["Si", 0.125, 0.125, 0.3171], ["Si", 0.375, 0.375, 0.3171], ["Si", 0.125, 0.625, 0.3171], ["Si", 0.375, 0.875, 0.3171], ["Si", 0.625, 0.125, 0.3171], ["Si", 0.875, 0.375, 0.3171], ["Si", 0.625, 0.625, 0.3171], ["Si", 0.875, 0.875, 0.3171], ["Si", 0.0, 0.0, 0.2718], ["Si", 0.25, 0.25, 0.2718], ["Si", 0.0, 0.5, 0.2718], ["Si", 0.25, 0.75, 0.2718], ["Si", 0.5, 0.0, 0.2718], ["Si", 0.75, 0.25, 0.2718], ["Si", 0.5, 0.5, 0.2718], ["Si", 0.75, 0.75, 0.2718], ["Si", 0.125, 0.375, 0.2265], ["Si", 0.375, 0.125, 0.2265], ["Si", 0.125, 0.875, 0.2265], ["Si", 0.375, 0.625, 0.2265], ["Si", 0.625, 0.375, 0.2265], ["Si", 0.875, 0.125, 0.2265], ["Si", 0.625, 0.875, 0.2265], ["Si", 0.875, 0.625, 0.2265], ["Si", 0.0, 0.25, 0.1812], ["Si", 0.25, 0.0, 0.1812], ["Si", 0.0, 0.75, 0.1812], ["Si", 0.25, 0.5, 0.1812], ["Si", 0.5, 0.25, 0.1812], ["Si", 0.75, 0.0, 0.1812], ["Si", 0.5, 0.75, 0.1812], ["Si", 0.75, 0.5, 0.1812], ["Si", 0.125, 0.125, 0.1359], ["Si", 0.375, 0.375, 0.1359], ["Si", 0.125, 0.625, 0.1359], ["Si", 0.375, 0.875, 0.1359], ["Si", 0.625, 0.125, 0.1359], ["Si", 0.875, 0.375, 0.1359], ["Si", 0.625, 0.625, 0.1359], ["Si", 0.875, 0.875, 0.1359], ["Si", 0.9966, 0.0014, 0.0896], ["Si", 0.249, 0.2569, 0.0901], ["Si", 0.9947, 0.5048, 0.0876], ["Si", 0.2447, 0.7551, 0.0903], ["Si", 0.4998, 0.0002, 0.0893], ["Si", 0.749, 0.2508, 0.0893], ["Si", 0.4994, 0.4953, 0.0905], ["Si", 0.7515, 0.7475, 0.0874], ["Si", 0.1252, 0.3838, 0.0427], ["Si", 0.3733, 0.1294, 0.0459], ["Si", 0.115, 0.8732, 0.0426], ["Si", 0.3687, 0.6224, 0.0482], ["Si", 0.6228, 0.3715, 0.0431], ["Si", 0.8735, 0.1287, 0.0423], ["Si", 0.6223, 0.8735, 0.0419], ["Si", 0.8714, 0.6233, 0.036], ["Si", 0.0214, 0.2384, 0.9992], ["Si", 0.222, 0.0281, 0.0052], ["Si", 0.9961, 0.7551, 0.9896], ["Si", 0.221, 0.542, 0.999], ["Si", 0.4952, 0.2488, 0.9976], ["Si", 0.7744, 0.9757, 0.9988], ["Si", 0.5097, 0.7191, 0.0031], ["Si", 0.7174, 0.511, 0.9932], ["O", 0.0049, 0.43, 0.4986], ["O", 0.8697, 0.6802, 0.7339], ["O", 0.2884, 0.2951, 0.5782], ["O", 0.2121, 0.8867, 0.6688], ["O", 0.7182, 0.8817, 0.6966], ["Hf", 0.9148, 0.4552, 0.61], ["O", 0.148, 0.4451, 0.7454], ["O", 0.7011, 0.9884, 0.7678], ["O", 0.6613, 0.6445, 0.459], ["O", 0.3349, 0.1717, 0.7627], ["O", 0.9613, 0.8801, 0.8549], ["Hf", 0.8413, 0.8774, 0.9079], ["O", 0.9486, 0.8562, 0.6752], ["O", 0.4235, 0.1195, 0.8752], ["Hf", 0.2414, 0.0189, 0.7179], ["O", 0.1381, 0.314, 0.8228], ["Hf", 0.4691, 0.2787, 0.7274], ["Hf", 0.7937, 0.736, 0.6681], ["Hf", 0.3827, 0.8229, 0.6432], ["O", 0.4462, 0.1685, 0.6755], ["Hf", 0.1262, 0.3578, 0.5443], ["O", 0.436, 0.9116, 0.6998], ["O", 0.2717, 0.7997, 0.881], ["O", 0.214, 0.9048, 0.7672], ["O", 0.9847, 0.2993, 0.9518], ["O", 0.2622, 0.5274, 0.9451], ["O", 0.404, 0.6544, 0.6798], ["O", 0.8473, 0.14, 0.6888], ["Hf", 0.0273, 0.0276, 0.8241], ["Hf", 0.6513, 0.6452, 0.5737], ["O", 0.5193, 0.7746, 0.6016], ["O", 0.786, 0.7857, 0.6032], ["O", 0.9992, 0.7582, 0.9308], ["Hf", 0.4538, 0.5224, 0.8216], ["O", 0.9841, 0.1343, 0.8727], ["O", 0.25, 0.7155, 0.6092], ["Hf", 0.3291, 0.9696, 0.8978], ["O", 0.41, 0.9863, 0.6022], ["O", 0.6515, 0.2321, 0.8647], ["Hf", 0.1722, 0.6631, 0.552], ["O", 0.5239, 0.2445, 0.5753], ["O", 0.5347, 0.518, 0.5096], ["O", 0.8977, 0.1244, 0.7857], ["Hf", 0.42, 0.3974, 0.5421], ["O", 0.2058, 0.1433, 0.6497], ["O", 0.4381, 0.745, 0.9562], ["O", 0.6447, 0.2313, 0.7523], ["O", 0.4155, 0.3466, 0.9685], ["O", 0.5979, 0.3741, 0.6853], ["O", 0.5073, 0.9125, 0.8999], ["Hf", 0.306, 0.7913, 0.8116], ["Hf", 0.899, 0.9179, 0.5729], ["Hf", 0.5102, 0.5144, 0.6556], ["Hf", 0.0889, 0.7602, 0.6488], ["O", 0.3636, 0.4081, 0.6801], ["Hf", 0.6, 0.0792, 0.903], ["O", 0.7171, 0.7536, 0.907], ["O", 0.2793, 0.9796, 0.9582], ["O", 0.5059, 0.5107, 0.5914], ["Hf", 0.8714, 0.9826, 0.7229], ["O", 0.9603, 0.0456, 0.6115], ["O", 0.0145, 0.2929, 0.5931], ["Hf", 0.987, 0.5187, 0.7183], ["O", 0.8658, 0.3689, 0.8617], ["O", 0.2884, 0.5357, 0.861], ["O", 0.5234, 0.5162, 0.8937], ["Hf", 0.7015, 0.2161, 0.5707], ["O", 0.6222, 0.1197, 0.4664], ["O", 0.6434, 0.4832, 0.8197], ["O", 0.9581, 0.3614, 0.6763], ["O", 0.9603, 0.9796, 0.5146], ["Hf", 0.0275, 0.3086, 0.8879], ["Hf", 0.5581, 0.919, 0.5574], ["Hf", 0.142, 0.501, 0.8143], ["O", 0.7942, 0.698, 0.8217], ["O", 0.7084, 0.0308, 0.5705], ["Hf", 0.736, 0.5878, 0.7745], ["O", 0.0352, 0.7883, 0.582], ["O", 0.7874, 0.5255, 0.5718], ["O", 0.6045, 0.6887, 0.7493], ["O", 0.12, 0.1286, 0.9885], ["O", 0.6655, 0.6126, 0.6495], ["Hf", 0.5408, 0.7164, 0.9025], ["O", 0.1373, 0.6344, 0.6962], ["O", 0.9353, 0.6019, 0.6544], ["O", 0.5644, 0.1626, 0.9609], ["O", 0.2608, 0.7692, 0.5075], ["O", 0.4319, 0.4444, 0.7592], ["O", 0.7351, 0.0081, 0.8607], ["O", 0.8796, 0.8735, 0.9801], ["O", 0.1715, 0.2313, 0.4979], ["Hf", 0.7013, 0.4049, 0.8803], ["O", 0.7405, 0.0081, 0.9455], ["Hf", 0.7307, 0.1308, 0.8076], ["O", 0.3867, 0.3268, 0.4821], ["Hf", 0.9569, 0.742, 0.8024], ["O", 0.0651, 0.504, 0.8809], ["O", 0.8455, 0.8377, 0.466], ["Hf", 0.3588, 0.4013, 0.9095], ["O", 0.3007, 0.6238, 0.7813], ["O", 0.6509, 0.7847, 0.5313], ["O", 0.0601, 0.526, 0.5786], ["O", 0.979, 0.5529, 0.7876], ["O", 0.2274, 0.2778, 0.8977], ["Hf", 0.2917, 0.5395, 0.7194], ["Hf", 0.7643, 0.3038, 0.6965], ["O", 0.754, 0.2667, 0.5111], ["Hf", 0.2954, 0.2086, 0.8322], ["O", 0.2106, 0.0374, 0.8452], ["Hf", 0.5683, 0.8703, 0.7447], ["O", 0.7389, 0.4497, 0.9441], ["O", 0.4759, 0.9649, 0.5017], ["O", 0.4487, 0.8938, 0.7929], ["O", 0.0647, 0.0694, 0.7122], ["O", 0.8095, 0.446, 0.7354], ["O", 0.9671, 0.9014, 0.7712], ["O", 0.6152, 0.6221, 0.9837], ["O", 0.4704, 0.7014, 0.8405], ["O", 0.7724, 0.3063, 0.6233], ["Hf", 0.151, 0.6513, 0.9051], ["O", 0.1217, 0.6495, 0.9808], ["Hf", 0.0221, 0.1739, 0.6517], ["Hf", 0.3663, 0.1621, 0.6174], ["O", 0.1194, 0.6971, 0.8328], ["O", 0.1119, 0.6293, 0.4736], ["O", 0.4145, 0.3461, 0.8432], ["O", 0.2635, 0.501, 0.5373]]}, "definitions": "The barrier for holes is the channel's valence edge less the insulator's, and that for electrons is the insulator's conduction edge less the channel's. By our own rule, the glass's valence edge passes over one filled level for every 20 anions, which in oxides usually puts it 0.2 to 0.7 eV under the highest, and with nitrogen can put it further. Its conduction edge passes over up to as many empty levels that are spread over fewer than ten atoms.", "run_times": ["r²SCAN and HSE06 on the channel's crystal in our DFT code (8 atoms): 26 s on 16 vCPUs (Intel Xeon).", "melt, quench and vibrations of the glass with PET-MAD, 6 runs (99 atoms): 858 to 1,550 s each on 4 vCPUs (AMD EPYC, Intel Xeon).", "r²SCAN relaxation of the glass in our DFT code, 6 runs (99 atoms): 121 to 575 s each on 16 vCPUs (AMD EPYC, Intel Xeon).", "levels of the glass in our DFT code, once with HSE06 and twice with dielectric-dependent PBE0, 6 runs (99 atoms): 457 to 883 s each on 16 vCPUs (AMD EPYC, Intel Xeon).", "melt and quench of the insulator on the channel with PET-MAD, 10 runs (215 atoms): 598 to 1,640 s each on 16 vCPUs (AMD EPYC, Intel Xeon).", "r²SCAN dynamics of the stack in our DFT code, 390 runs (215 atoms): 510 to 4,193 s each on 16 vCPUs (AMD EPYC, Intel Xeon).", "r²SCAN relaxation of the stack in our DFT code, 20 runs (215 atoms): 111 to 250 s each on 16 vCPUs (AMD EPYC, Intel Xeon)."]}